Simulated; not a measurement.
{"formula": "Mg3TaRh4", "space_group": "Pmmm", "property": "surface energy and work function", "of": {"face": "(0 1 1)", "terminations": ["half a plane of MgRh, with MgRh at 1.02 Å and TaRh at 1.96 Å beneath it as cut", "half a plane of MgRh, with MgRh at 1.02 Å and TaRh at 1.96 Å beneath it as cut"]}, "method": {"name": "r²SCAN on a slab", "program": "dft", "known_error": "In our r²SCAN tests, work functions were 0.2 eV too low on average and up to 0.7 (37 faces of 16 crystals), and five elements' mean surface energies within 21% of measurement; compounds' are untested."}, "notes": ["The surface stress is rough: in our test on one face of a metal, it went from 0.8 to 1.9 N/m with the mesh and the thickness.", "The cut leaves half of one plane on each side, and a face that ends in a whole plane can have very different values.", "The slab's two sides end in the same planes, but their atoms may lie differently, so its energy and stress are their means, and any pair of numbers has one for each.", "The slab is bare and stoichiometric. A learned potential (PET-OMat) chose its cut and starting positions, from which r²SCAN relaxed it, with its middle held. A reconstruction may have been missed, and no other thickness was tried.", "The values leave out spin–orbit coupling."], "values": {"mean_surface_energy_J_per_m2": 1.95, "work_function_eV": [3.7, 3.69], "mean_tensile_surface_stress_averaged_over_directions_N_per_m": 1.1, "outer_atoms_move_out_from_slab_middle_A": [{"Mg": -0.1, "Rh": -0.18}, {"Mg": -0.09, "Rh": -0.2}]}, "structure": {"cell": {"a": 3.172, "b": 4.398, "c": 8.669}, "sites": [["Mg", "1a", 0, 0, 0], ["Mg", "2r", 0, 0.5, 0.2425], ["Ta", "1c", 0, 0, 0.5], ["Rh", "1f", 0.5, 0.5, 0], ["Rh", "1h", 0.5, 0.5, 0.5], ["Rh", "2s", 0.5, 0, 0.2646]], "relaxed_in": "r²SCAN", "starting_structure": "a calculated one from the Alexandria database", "slab": {"atoms": 48, "thickness_A": 11.8, "surface_cell": {"a": 3.17, "b": 19.44, "gamma": 90.0}}}, "ground_state": {"method": "r²SCAN", "program": "dft", "energy_above_hull_meV_per_atom": 30, "magnetic_order": "none"}, "notes_on_the_results": {"notes": ["The cut breaks 32.4 Mg–Rh (2.71 to 2.79 Å), 6.5 Mg–Mg (3.04 Å), 6.5 Mg–Ta (3.13 Å), 6.5 Rh–Rh (3.00 Å) and 6.5 Ta–Rh (2.71 Å) bonds per nm², for the two new faces together.", "Another cut of this face gives 1.94 J/m², as the mean of its two sides.", "Another cut of this face gives 1.97 J/m².", "The remaining notes are on the crystal's structure and ground state.", "The crystal lies 30 meV per atom above another structure of this formula, one built by analogy with a form of ThMg₃Rh₄, in space group R-3m."]}, "run_times": {"this_property": ["The learned potential PET-OMat, first guess at the structure, which DFT may not use (8 atoms): 7 s on 4 vCPUs (Intel Xeon).", "The learned potential PET-OMat, screening and relaxations of candidate slabs, 3 runs (at most 112 atoms): from 21 s (1 face) to 87 s (12 faces) on 16 vCPUs (Intel Xeon), summing to 2.3 min.", "r²SCAN relaxation in a fixed cell, 5 runs (cell with vacuum, 4 steps): from 15 s (16 atoms, 108 k-points) to 3.3 min (48 atoms, 24 k-points) on 16 vCPUs, summing to 7.1 min.", "r²SCAN single point, 10 runs: from 7 s (8 atoms, 1,890 k-points) to 70 s (24 atoms, 126 k-points, cell with vacuum) on 16 vCPUs, summing to 6.5 min.", "Together these used 4.3 vCPU-hours.", "These runs were for 5 cuts of its faces together."]}}